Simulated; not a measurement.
{"formula": "LaNiRhGaSb", "space_group": "P4/nmm", "property": "Mössbauer parameters", "of": {"nucleus": "121Sb"}, "method": {"name": "r²SCAN", "program": "dft", "known_error": "In our tests its isomer shifts missed 16 measured ones by 0.5 mm/s on average, and its quadrupole couplings missed 83 measured ones of various elements, three of them Sb's, by 10% in the median."}, "notes": ["The parameters are for atoms at rest. Velocities are for the γ ray of 37.13 keV. The coupling is eQVzz, for the ground level's tabulated quadrupole moment Q of −543 mb (Stone, IAEA, INDC(NDS)-0833, 2021).", "The isomer shift is against InSb, from the density at the nucleus by a straight line that is fitted to the measured shifts of 16 sites. In our tests that line put InSb itself at +0.47 mm/s, and not at zero. How well it ranks similar crystals hasn't been tested.", "Spin–orbit coupling is left out, which can move the gradients at and beside Sb. In our tests it moved some heavy elements' by next to nothing, and Bi's in Bi₂Se₃ by over half."], "values": {"sites": {"Sb": {"isomer_shift_mm_per_s": 2.26, "quadrupole_coupling_mm_per_s": -2.05, "Vzz_1e21_V_per_m2": 4.67, "asymmetry": 0, "Vzz_axis": "along c (towards a neighbouring Rh)"}}}, "structure": {"origin_choice": 2, "cell": {"a": 4.469, "c": 9.86}, "sites": [["La", "2c", 0.25, 0.25, 0.2377], ["Ni", "2a", 0.75, 0.25, 0], ["Rh", "2c", 0.25, 0.25, 0.6043], ["Ga", "2b", 0.75, 0.25, 0.5], ["Sb", "2c", 0.25, 0.25, 0.8699]], "relaxed_in": "r²SCAN", "starting_structure": "a calculated one from the Open Quantum Materials Database"}, "ground_state": {"method": "r²SCAN", "program": "dft", "energy_above_hull_meV_per_atom": 86, "magnetic_order": "none"}, "notes_on_the_results": {"notes": ["By Löwdin's projections, Sb's valence shell holds 1.51 s and 3.68 p electrons, of which the p orbital along the axis of Vzz holds 1.18 electrons, and the two across it 1.25 each on average. These counts move charge from anions to cations, so they compare only between sites with like neighbours, and to about 0.03 electron. In our tests an imbalance of under 0.2 electron followed the gradient poorly. In a few test crystals an s electron was worth about −19 mm/s of shift, and a p electron +1."]}, "run_times": {"this_property": ["r²SCAN single point with electric field gradients, 2 runs (10 atoms): 18 s (968 k-points) and 26 s (1,944 k-points) on 16 vCPUs (AMD EPYC).", "r²SCAN single point (10 atoms, 432 k-points): 40 s on 4 vCPUs (AMD EPYC).", "Together these used 14 vCPU-minutes."]}}